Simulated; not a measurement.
{"formula": "Sr2Ir2Zn3", "space_group": "C2/m", "property": "optical response and colour of a metal", "method": {"name": "r²SCAN", "program": "dft", "known_error": "In our tests on 21 metals, its reflectance near 633 nm missed the measured one by 4 percentage points in the median, but by 19 to 28 in copper, TiN and AuAl₂, and in an earlier test by 38 in VN."}, "notes": ["The spectrum is that of independent particles, without local fields or spin–orbit coupling. The free electrons' damping isn't calculated, but taken as 0.1 eV. The transitions between bands are smeared by 0.1 eV, and their lifetimes, which would smooth peaks and dips, are left out.", "A reflectance is a flat surface's at normal incidence, and the colour is that of its mirror reflection in daylight. They and ε are means over polarisations. The film is free-standing and has that mean ε, and the sunlight is AM1.5G. The sphere is far smaller than the wavelength, and a value for a range is a mean over photon energy.", "The lowest plasmon is taken as the first energy at which ε₁ rises through zero with an ε₂ under 2, or under 5 if that zero is sharp. The strongest peak of energy loss can lie far higher. Over 8 eV ε₁ often grazes zero, so the plasmon can be many eV wide, and another zero could have counted. Its energy hasn't been tested against measurement."], "structure": {"cell": {"a": 10.985, "b": 4.206, "c": 7.37, "beta": 119.32}, "sites": [["Sr", "4i", 0.3628, 0, 0.231], ["Ir", "4i", 0.3724, 0, 0.8055], ["Zn", "2a", 0, 0, 0], ["Zn", "4i", 0.1678, 0, 0.4267]], "relaxed_in": "r²SCAN", "starting_structure": "a calculated one from the Alexandria database"}, "values": {"unscreened_plasma_energy_of_free_electrons_eV": 3.64, "least_unscreened_plasma_energy_over_polarisations_eV": 2.51, "polarisation_of_plasmon_and_onset": "in the direction in which the crystal conducts best", "lowest_plasmon_eV": 11.65, "interband_onset_eV": null, "reflectance_percent": {"450 nm": 46, "550 nm": 54, "633 nm": 56, "650 nm": 56}, "permittivity_at_633_nm": {"ε1": -5.7, "ε2": 13}, "interband_ε2": {"0.5 eV": 77, "0.75 eV": 51, "1 eV": 28, "1.25 eV": 25, "1.5 eV": 21, "2 eV": 13, "3 eV": 7.7, "5 eV": 4.2}, "plasmonic_quality_−ε1/ε2_at_633_nm": 0.44, "colour_CIELAB": {"L*": 78, "a*": -1, "b*": 8, "C*": 8}, "sunlight_absorbed_by_an_opaque_piece_percent": 42, "daylight_through_a_10_nm_film_percent": 37, "width_of_hyperbolic_range_eV": 0.0, "absorption_of_a_small_sphere_in_water_um2_per_um3": {"400 to 700 nm": 23, "700 to 1350 nm": 6.3}, "mean_interband_ε2_from_800_to_2500_nm": 38}, "ground_state": {"method": "r²SCAN", "program": "dft", "energy_above_hull_meV_per_atom": 9, "magnetic_order": "none"}, "notes_on_the_results": {"notes": ["The free electrons' plasma energy is 3.64 eV (4.5 along b, 3.6 at 46° from c and 2.5 at 17° from a). The plasmon is given for light polarised in the direction in which the crystal conducts best. That polarisation's ε₁ first rises through zero at 6.44 eV, but with an ε₂ of 2.4 that is too damped to count as a plasmon. With such a loss a zero counts only if its width is under a fifth of its energy, and this one's width is 1.42 eV. The lowest zero that is sharp, or has little loss, is the plasmon at 11.65 eV.", "For light polarised in the direction in which the crystal conducts best, the ε₂ of the transitions between bands is already over 1 at 0.3 eV, the lowest energy that is looked at, so no onset is given. A clear window, in which it stays under 1 just above the plasmon, is looked for only where the plasmon lies under 5 eV.", "At 633 nm, by axis, ε is −12 + 15i along b, −8.9 + 15i at 53° from c and 4.0 + 8.9i at 24° from a. Depending on the polarisation, the reflectance runs from 34 to 69%, a contrast of 34 points by the unrounded values.", "The absorption of a small sphere of it in water has no strong, clear peak between 0.5 and 5 eV, but rises to 99 μm² per μm³ by 5 eV. The sphere's plasmon needs ε₁ near −3.5 and a small ε₂.", "From 1.03 eV to 6.43 eV, ε₁ is negative for one polarisation and positive for another, and that is the widest of several such stretches. But to count as hyperbolic it has to be larger in size than ε₂ in both, and no such range is 0.05 eV wide. Within that stretch it comes nearest at 2.52 eV, where ε is −8.2 + 8.3i along b and 3.9 + 8.3i at 17° from a."]}, "run_times": {"this_property": ["r²SCAN single point with independent-particle optics (7 atoms, 400 k-points, 200-point k-mesh for the optics, 110 bands, k·p interpolation between the k-points): 1.8 min on 4 vCPUs (AMD EPYC)."]}}